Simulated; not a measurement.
{"formula": "Ba2GdTaO6", "space_group": "Fm-3m", "property": "orbital make-up of the electronic states", "method": {"name": "r²SCAN, with Löwdin's projections of the states", "program": "our DFT code", "known_error": "In our tests on 61 crystals, our DFT code and VASP agreed within 0.05 eV on a centre and 1 point on a share nine times in ten, but another choice of orbitals often changes a share by 10 to 60% of itself, and typically moves a centre by 0.1 eV, or by 0.3 for an early metal's d and 0.7 for a metal's p."}, "notes": ["Our DFT code projects the states on free atoms' orbitals, made orthogonal by Löwdin's method, and our own script averages over energy, so counts and shares are approximate.", "A shell's centre is the mean energy of the middle 80% of its filled states, over all its element's atoms, and its marks are the means around their 10% and 90% points. Its count includes its share of the bonds, so a formally empty shell has one too.", "What a shell has below the lowest energy that is counted, as in the 2s bands of N, O and F, is left out, so its count can be short.", "r²SCAN puts Gd's filled 4f states about 3 eV too high, and its empty ones too low.", "Energies are from the valence-band top, and states are counted down to −12 eV, or −17 for Ba 5p. A shell may have gaps between its marks, so its centre is a mean and needn't be a level. Weight in a distant band can pull a mark far out, and the centre too.", "The shares of the highest filled and the lowest empty state are means over any states that are degenerate with them. Those within 0.3 eV can differ, since a flatter band nearby can outweigh that state.", "The rest of the states lies in shells that aren't named, such as most elements' outer s, or in no orbital, as between the atoms. Most metals' empty p shells aren't projected on, so their neighbours' counts and shares take in part of that weight.", "The empty d shell of Ba is projected on for the shares, and not for the counts.", "The d shells of Ba and Gd are wide enough to take in part of the neighbours' states, so their weight in the filled states can be too high.", "These states are calculated without spin–orbit coupling, which would split Ba 5p, Gd 4f and Ta 5d.", "The remaining notes are on the crystal's structure and ground state.", "In a wide-gap oxide of Ti, V, Nb, Ta, Mo or W, the gap in r²SCAN is typically 0 to 15% below the measured edge of absorption, by our tests.", "With spin–orbit coupling a gap in r²SCAN is usually too narrow, so it needn't be nearer the real one than the gap without.", "r²SCAN can choose the wrong magnetic order, or give one to a crystal that really has none."], "caution": "The crystal's structure or ground state is in some doubt; see the notes after the results.", "values": {"filled_shells": {"Ba 5p": {"electrons_per_atom": 5.9, "centre_eV": -11.06, "lower_mark_eV": -11.3, "upper_mark_eV": -10.6}, "Gd 5d": {"electrons_per_atom": 1.4, "centre_eV": -2.53, "lower_mark_eV": -5.9, "upper_mark_eV": -1.1}, "Gd 4f": {"electrons_per_atom": 7.1, "centre_eV": -1.7, "lower_mark_eV": -2.2, "upper_mark_eV": -0.8}, "Ta 5d": {"electrons_per_atom": 2.4, "centre_eV": -3.32, "lower_mark_eV": -4.0, "upper_mark_eV": -2.7}, "O 2p": {"electrons_per_atom": 5.1, "centre_eV": -1.82, "lower_mark_eV": -3.6, "upper_mark_eV": -0.4}}, "shares_within_0.3_eV_of_the_valence_band_top_percent": {"O 2p": 88, "Gd 4f": 8, "Ba 5d": 1, "the rest": 2}, "shares_within_0.3_eV_of_the_conduction_band_bottom_percent": {"Ta 5d": 50, "Gd 5d": 31, "Ba 5d": 11, "O 2p": 5, "the rest": 2}, "shares_of_the_highest_filled_state_percent": {"O 2p": 80, "Gd 4f": 17, "Ba 5d": 1, "the rest": 3}, "shares_of_the_lowest_empty_state_percent": {"Ta 5d": 45, "Gd 5d": 36, "Ba 5d": 14, "O 2p": 4, "the rest": 1}, "other_spins_edge_below_the_valence_band_top_eV": 0.15, "other_spins_edge_above_the_conduction_band_bottom_eV": 0.23, "top_and_bottom_have_opposite_spins": false}, "structure": {"cell": {"a": 8.52}, "sites": [["Ba", "8c", 0.25, 0.25, 0.25], ["Gd", "4a", 0, 0, 0], ["Ta", "4b", 0.5, 0.5, 0.5], ["O", "24e", 0.2661, 0, 0]], "relaxed_in": "r²SCAN", "starting_structure": "a calculated one from the Materials Project"}, "ground_state": {"method": "r²SCAN", "program": "our DFT code", "energy_above_hull_meV_per_atom": 0, "magnetic_order": "ferromagnetic", "kind_of_order_is_decided_in_this_method": false}, "notes_on_the_results": {"notes": ["The highest energy at which Ba 5p holds most of the states is −10.89 eV, and the next band begins 6.75 eV above that.", "The remaining notes are on the crystal's structure and ground state.", "The magnetic order is undecided, since the lowest states are too close to rank with confidence.", "The gap depends on the order: in r²SCAN and on the same k-points, another state, with opposed spins and no net moment, has a gap that is 0.25 eV wider."]}, "run_times": {"this_property": ["Our DFT code, r²SCAN single point with density of states, 2 runs (10 atoms, 5×5×5 k-mesh, 11×11×11 k-mesh for the density of states, spin-polarised): 21 to 24 s each on 16 vCPUs (Intel Xeon).", "Of these, the runs added for the analysis of the shells (methods run: r²SCAN) used 6.4 vCPU-minutes.", "Of these, the runs added for the analysis of the band edges (methods run: r²SCAN) used 5.6 vCPU-minutes.", "A calculation may also rest on runs that weren't added for it."]}}